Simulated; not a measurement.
{"formula": "In4Bi5", "space_group": "C2/m", "property": "orbital make-up of the electronic states", "method": {"name": "r²SCAN+rVV10, with Löwdin's projections of the states", "program": "our DFT code", "known_error": "In our tests on 61 crystals, our DFT code and VASP agreed within 0.05 eV on a centre and 1 point on a share nine times in ten, but another choice of orbitals often changes a share by 10 to 60% of itself, and typically moves a centre by 0.1 eV, or by 0.3 for an early metal's d and 0.7 for a metal's p."}, "notes": ["Our DFT code projects the states on free atoms' orbitals, made orthogonal by Löwdin's method, and our own script averages over energy, so counts and shares are approximate.", "A shell's centre is the mean energy of the middle 80% of its filled states, over all its element's atoms, and its marks are the means around their 10% and 90% points. Its count includes its share of the bonds, so a formally empty shell has one too.", "Energies are from the Fermi level, and states are counted down to −17 eV. A shell may have gaps between its marks, so its centre is a mean and needn't be a level. Weight in a distant band can pull a mark far out, and the centre too.", "Densities of states are of both spins, and are converged to about 5%, except beside narrow peaks and in dips. Those at the Fermi level are averaged over about 0.1 eV, so beside a steep edge they take in its tail.", "The rest of the states lies in shells that aren't named, such as most elements' outer s, or in no orbital, as between the atoms.", "These states are calculated without spin–orbit coupling, which would split Bi 6p and In 5p."], "caution": "The crystal's structure or ground state is in some doubt; see the notes after the results.", "structure": {"cell": {"a": 14.263, "b": 4.546, "c": 9.384, "beta": 114.4}, "sites": [["In", "4i", 0.0045, 0, 0.6689], ["In", "4i", 0.3417, 0, 0.2289], ["Bi", "2a", 0, 0, 0], ["Bi", "4i", 0.3406, 0, 0.5575], ["Bi", "4i", 0.323, 0, 0.8856]], "relaxed_in": "r²SCAN+rVV10", "starting_structure": "a calculated one from the Alexandria database"}, "values": {"filled_shells": {"In 5s": {"electrons_per_atom": 1.3, "centre_eV": -5.1, "lower_mark_eV": -8.1, "upper_mark_eV": -1.5}, "In 5p": {"electrons_per_atom": 1.8, "centre_eV": null, "lower_mark_eV": null, "upper_mark_eV": -0.5}, "Bi 6s": {"electrons_per_atom": 1.8, "centre_eV": -10.78, "lower_mark_eV": -12.4, "upper_mark_eV": -5.9}, "Bi 6p": {"electrons_per_atom": 3.1, "centre_eV": -2.61, "lower_mark_eV": -6.5, "upper_mark_eV": -0.6}}, "states_at_the_fermi_level_per_eV_per_atom": 0.54, "mean_states_per_eV_per_atom_in_ranges_from_the_fermi_level": {"−1.5 to 0 eV": 0.55, "−0.3 to 0 eV": 0.55, "0 to 0.3 eV": 0.52, "0 to 1.5 eV": 0.48}, "shares_at_the_fermi_level_percent": {"Bi 6p": 55, "In 5p": 31, "In 5s": 8, "Bi 6s": 5, "the rest": 2}, "states_at_the_fermi_level_per_eV_per_atom_of_its_element": {"In 5s": 0.094, "In 5p": 0.38, "Bi 6s": 0.044, "Bi 6p": 0.54}}, "ground_state": {"method": "r²SCAN+rVV10", "program": "our DFT code", "energy_above_hull_meV_per_atom": 82, "magnetic_order": "none"}, "notes_on_the_results": {"notes": ["Part of In 5p lies far down, among the s bands, which pull its lower mark down to −10.7 eV, and can pull its centre too, which comes out at −3.42 eV, so neither is given as a value.", "Within 1.5 eV of the Fermi level the density of states, per eV and atom and averaged over about 0.1 eV, is highest (0.59) at −1.05 eV. Within 1.5 eV of the Fermi level it is lowest (0.44) at +0.65 eV.", "The remaining notes are on the crystal's structure and ground state.", "The crystal's relaxation moved far from the starting structure.", "Started from a learned potential's guess instead, DFT relaxes the crystal into another form, with space group C2/m and 30.84 Å³ per atom, which is 23 meV per atom lower, and which the energy above the hull doesn't count."]}, "run_times": {"this_property": ["Our DFT code, r²SCAN+rVV10 single point with density of states (9 atoms, 256 k-points, 1,800-point k-mesh for the density of states): 58 s on 16 vCPUs (AMD EPYC)."]}}